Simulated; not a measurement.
{"series": "on several surfaces: MoOCl₄ binds at X–H and loses Cl as HCl", "what_changes": "the surface", "about": "These values are gathered from the members' own records, and the series may have further members that aren't given here. A pair of members is compared in the methods that have both. The methods disagree on it if two put it in opposite orders, each by more than any stated margin, and it's otherwise too close to tell if one is within that margin. Signs are counted likewise. A percentage is null where the mean size is within the margin. Agreement between methods doesn't show that they're right.", "quantities": [{"quantity": "the barrier from the lowest earlier minimum on the surface to the saddle, in eV"}, {"quantity": "the largest rise on the whole way from the reactants to the products, any desorption included, in eV", "methods_and_checks": [{"for": ["Si(100)-(2×1), with one H on each dimer atom"], "about": "Plane-wave PAW DFT on slabs in the DFT code, with no zero-point terms. A learned potential proposed the structures, r²SCAN+rVV10 converged them, and any other method is a single point on those. This sort of step hasn't been checked against measurements. Where 17 of our saddles' energies from the gas were set against experiments, mostly for small molecules on silicon and metals, r²SCAN+rVV10 was off by 0.38 eV on average (70% of their mean size), and too low in 16. On the same structures the error was 0.30 eV (55%) in rev-vdW-DF2, 0.28 eV (51%) in RPBE. RPBE has no dispersion term, so can put a state that dispersion binds, as it does a large adsorbed molecule, far too high. The methods' agreement is therefore also counted without it. A value “on a cluster” is a hybrid's on the slab, corrected to the named method on a cluster that is cut from it, and so isn't independent of that hybrid's."}, {"for": ["hydroxylated monoclinic HfO₂(-111), with 2.3 terminal OH and 2.3 bridging OH per nm²", "hydroxylated α-Al₂O₃(0001), with 15.3 bridging OH per nm²"], "about": "Plane-wave PAW DFT on slabs in the DFT code, with no zero-point terms. A learned potential proposed the structures, r²SCAN+rVV10 converged them, and any other method is a single point on those. This sort of step missed our check against measurements. Against 4 measured apparent activation energies, of silanes with silica's OH and of water with Al–CH₃, with zero-point terms added, r²SCAN+rVV10 was off by 0.27 eV on average (31% of their mean size), and too low in 2. On the same structures the error was 0.26 eV (30%) in HSE06-D3(BJ), 0.28 eV (33%) in rev-vdW-DF2, 0.48 eV (56%) in RPBE. Of 5 differences over 0.3 eV between those cases, r²SCAN+rVV10 had the right sign in 3, and was off by 0.45 eV (55%) on average. One reference was measured in supercritical CO₂, and one is our slope through two measured rates. No barrier of a metal precursor, or on a nitride, was checked. As a rough test of energies, one molecule's ligand exchanges in r²SCAN+rVV10 released this share of a whole cycle's measured heat, which includes the film's condensation: 72% for Al₂O₃. RPBE has no dispersion term, so can put a state that dispersion binds, as it does a large adsorbed molecule, far too high. The methods' agreement is therefore also counted without it."}, {"for": ["α-cristobalite SiO₂(101) with 4.9 single silanols per nm²"], "about": "Plane-wave PAW DFT on slabs in the DFT code, with no zero-point terms. A learned potential proposed the structures, r²SCAN+rVV10 converged them, and any other method is a single point on those. This sort of step missed our check against measurements. Against 4 measured apparent activation energies, of silanes with silica's OH and of water with Al–CH₃, with zero-point terms added, r²SCAN+rVV10 was off by 0.27 eV on average (31% of their mean size), and too low in 2. On the same structures the error was 0.26 eV (30%) in HSE06-D3(BJ), 0.28 eV (33%) in rev-vdW-DF2, 0.48 eV (56%) in RPBE. Of 5 differences over 0.3 eV between those cases, r²SCAN+rVV10 had the right sign in 3, and was off by 0.45 eV (55%) on average. One reference was measured in supercritical CO₂, and one is our slope through two measured rates. No barrier of a metal precursor, or on a nitride, was checked. As a rough test of energies, one molecule's ligand exchanges in r²SCAN+rVV10 released this share of a whole cycle's measured heat, which includes the film's condensation: 72% for Al₂O₃. RPBE has no dispersion term, so can put a state that dispersion binds, as it does a large adsorbed molecule, far too high. The methods' agreement is therefore also counted without it. A value “on a cluster” is a hybrid's on the slab, corrected to the named method on a cluster that is cut from it, and so isn't independent of that hybrid's."}], "members": [{"member": "Si(100)-(2×1), with one H on each dimer atom", "note": "Its own record lists a doubt. The program warned of one of its states in HSE06-D3(BJ).", "r²SCAN+rVV10": 1.09, "HSE06-D3(BJ)": 0.88, "rev-vdW-DF2": 1.06, "RPBE": 1.69}, {"member": "hydroxylated monoclinic HfO₂(-111), with 2.3 terminal OH and 2.3 bridging OH per nm²", "note": "Its own record lists a doubt. A deeper minimum, in which a bond had already parted, isn't counted.", "r²SCAN+rVV10": 0.93, "HSE06-D3(BJ)": 0.83, "rev-vdW-DF2": 0.92, "RPBE": 0.89}, {"member": "hydroxylated α-Al₂O₃(0001), with 15.3 bridging OH per nm²", "note": "Its own record lists a doubt. Its largest rise ends at a product far above its lowest. Its barrier is out of a deeper well, in which a bond has already changed.", "r²SCAN+rVV10": 0.92, "HSE06-D3(BJ)": 0.85, "rev-vdW-DF2": 0.85, "RPBE": 1.02}, {"member": "α-cristobalite SiO₂(101) with 4.9 single silanols per nm²", "r²SCAN+rVV10": 0.86, "CCSD(T) on a cluster": 0.79, "HSE06-D3(BJ)": 0.75, "rev-vdW-DF2": 0.77, "RPBE": 0.83, "ωB97M-V": 0.8}], "agreement": {"margin": 0.03, "all methods but RPBE and CCSD(T) on a cluster": {"on_each_member's_sign": {"agree": 4, "disagree": 0}, "on_each_pair's_order": {"agree": 4, "disagree": 0, "too_close_to_tell": 2}}, "all methods": {"on_each_member's_sign": {"agree": 4, "disagree": 0}, "on_each_pair's_order": {"agree": 4, "disagree": 1, "too_close_to_tell": 1}}, "HSE06-D3(BJ) against r²SCAN+rVV10": {"on_each_member's_sign": {"agree": 4, "disagree": 0}, "on_each_pair's_order": {"agree": 4, "disagree": 0, "too_close_to_tell": 2}, "mean_difference": -0.123, "mean_absolute_difference_as_percent_of_the_mean_size": 12.9, "mean_absolute_difference_in_changes_between_members_as_percent_of_their_mean_size": 61.4}, "rev-vdW-DF2 against r²SCAN+rVV10": {"on_each_member's_sign": {"agree": 4, "disagree": 0}, "on_each_pair's_order": {"agree": 5, "disagree": 0, "too_close_to_tell": 1}, "mean_difference": -0.05, "mean_absolute_difference_as_percent_of_the_mean_size": 5.3, "mean_absolute_difference_in_changes_between_members_as_percent_of_their_mean_size": 40.0}, "RPBE against r²SCAN+rVV10": {"on_each_member's_sign": {"agree": 4, "disagree": 0}, "on_each_pair's_order": {"agree": 5, "disagree": 0, "too_close_to_tell": 1}, "mean_difference": 0.157, "mean_absolute_difference_as_percent_of_the_mean_size": 20.3, "mean_absolute_difference_in_changes_between_members_as_percent_of_their_mean_size": 292.9}}}, {"quantity": "the saddle's energy from the gas, in eV"}, {"quantity": "the adsorption energy, in eV", "methods_and_checks": [{"for": ["Si(100)-(2×1), with one H on each dimer atom"], "about": "Plane-wave PAW DFT on slabs in the DFT code, with no zero-point terms. A learned potential proposed the structures, r²SCAN+rVV10 converged them, and any other method is a single point on those. This sort of step hasn't been checked against measurements. Where 17 of our saddles' energies from the gas were set against experiments, mostly for small molecules on silicon and metals, r²SCAN+rVV10 was off by 0.38 eV on average (70% of their mean size), and too low in 16. On the same structures the error was 0.30 eV (55%) in rev-vdW-DF2, 0.28 eV (51%) in RPBE. RPBE has no dispersion term, so can put a state that dispersion binds, as it does a large adsorbed molecule, far too high. The methods' agreement is therefore also counted without it. A value “on a cluster” is a hybrid's on the slab, corrected to the named method on a cluster that is cut from it, and so isn't independent of that hybrid's."}, {"for": ["hydroxylated monoclinic HfO₂(-111), with 2.3 terminal OH and 2.3 bridging OH per nm²", "hydroxylated α-Al₂O₃(0001), with 15.3 bridging OH per nm²"], "about": "Plane-wave PAW DFT on slabs in the DFT code, with no zero-point terms. A learned potential proposed the structures, r²SCAN+rVV10 converged them, and any other method is a single point on those. This sort of step missed our check against measurements. Against 4 measured apparent activation energies, of silanes with silica's OH and of water with Al–CH₃, with zero-point terms added, r²SCAN+rVV10 was off by 0.27 eV on average (31% of their mean size), and too low in 2. On the same structures the error was 0.26 eV (30%) in HSE06-D3(BJ), 0.28 eV (33%) in rev-vdW-DF2, 0.48 eV (56%) in RPBE. Of 5 differences over 0.3 eV between those cases, r²SCAN+rVV10 had the right sign in 3, and was off by 0.45 eV (55%) on average. One reference was measured in supercritical CO₂, and one is our slope through two measured rates. No barrier of a metal precursor, or on a nitride, was checked. As a rough test of energies, one molecule's ligand exchanges in r²SCAN+rVV10 released this share of a whole cycle's measured heat, which includes the film's condensation: 72% for Al₂O₃. RPBE has no dispersion term, so can put a state that dispersion binds, as it does a large adsorbed molecule, far too high. The methods' agreement is therefore also counted without it."}, {"for": ["α-cristobalite SiO₂(101) with 4.9 single silanols per nm²"], "about": "Plane-wave PAW DFT on slabs in the DFT code, with no zero-point terms. A learned potential proposed the structures, r²SCAN+rVV10 converged them, and any other method is a single point on those. This sort of step missed our check against measurements. Against 4 measured apparent activation energies, of silanes with silica's OH and of water with Al–CH₃, with zero-point terms added, r²SCAN+rVV10 was off by 0.27 eV on average (31% of their mean size), and too low in 2. On the same structures the error was 0.26 eV (30%) in HSE06-D3(BJ), 0.28 eV (33%) in rev-vdW-DF2, 0.48 eV (56%) in RPBE. Of 5 differences over 0.3 eV between those cases, r²SCAN+rVV10 had the right sign in 3, and was off by 0.45 eV (55%) on average. One reference was measured in supercritical CO₂, and one is our slope through two measured rates. No barrier of a metal precursor, or on a nitride, was checked. As a rough test of energies, one molecule's ligand exchanges in r²SCAN+rVV10 released this share of a whole cycle's measured heat, which includes the film's condensation: 72% for Al₂O₃. RPBE has no dispersion term, so can put a state that dispersion binds, as it does a large adsorbed molecule, far too high. The methods' agreement is therefore also counted without it. A value “on a cluster” is a hybrid's on the slab, corrected to the named method on a cluster that is cut from it, and so isn't independent of that hybrid's."}], "members": [{"member": "Si(100)-(2×1), with one H on each dimer atom", "note": "Its own record lists a doubt. The program warned of one of its states in HSE06-D3(BJ).", "r²SCAN+rVV10": -0.75, "HSE06-D3(BJ)": -0.87, "rev-vdW-DF2": -0.74, "RPBE": 0.29}, {"member": "hydroxylated monoclinic HfO₂(-111), with 2.3 terminal OH and 2.3 bridging OH per nm²", "note": "Its own record lists a doubt. A deeper minimum, in which a bond had already parted, isn't counted.", "r²SCAN+rVV10": -1.93, "HSE06-D3(BJ)": -2.02, "rev-vdW-DF2": -1.61, "RPBE": -0.26}, {"member": "hydroxylated α-Al₂O₃(0001), with 15.3 bridging OH per nm²", "note": "Its own record lists a doubt. In its adsorbed state a bond of the surface's own has already changed. Its largest rise ends at a product far above its lowest. Its barrier is out of a deeper well, in which a bond has already changed.", "r²SCAN+rVV10": -0.87, "HSE06-D3(BJ)": -1.01, "rev-vdW-DF2": -0.77, "RPBE": 0.53}, {"member": "α-cristobalite SiO₂(101) with 4.9 single silanols per nm²", "r²SCAN+rVV10": -0.94, "HSE06-D3(BJ)": -1.0, "rev-vdW-DF2": -0.76, "RPBE": 0.29, "ωB97M-V": -0.97}], "agreement": {"margin": 0.03, "all methods but RPBE": {"on_each_member's_sign": {"agree": 4, "disagree": 0}, "on_each_pair's_order": {"agree": 3, "disagree": 0, "too_close_to_tell": 3}}, "all methods": {"on_each_member's_sign": {"agree": 1, "disagree": 3}, "on_each_pair's_order": {"agree": 3, "disagree": 1, "too_close_to_tell": 2}}, "HSE06-D3(BJ) against r²SCAN+rVV10": {"on_each_member's_sign": {"agree": 4, "disagree": 0}, "on_each_pair's_order": {"agree": 5, "disagree": 0, "too_close_to_tell": 1}, "mean_difference": -0.103, "mean_absolute_difference_as_percent_of_the_mean_size": 9.1, "mean_absolute_difference_in_changes_between_members_as_percent_of_their_mean_size": 7.5}, "rev-vdW-DF2 against r²SCAN+rVV10": {"on_each_member's_sign": {"agree": 4, "disagree": 0}, "on_each_pair's_order": {"agree": 3, "disagree": 0, "too_close_to_tell": 3}, "mean_difference": 0.152, "mean_absolute_difference_as_percent_of_the_mean_size": 13.6, "mean_absolute_difference_in_changes_between_members_as_percent_of_their_mean_size": 28.0}, "RPBE against r²SCAN+rVV10": {"on_each_member's_sign": {"agree": 1, "disagree": 3}, "on_each_pair's_order": {"agree": 4, "disagree": 1, "too_close_to_tell": 1}, "mean_difference": 1.33, "mean_absolute_difference_as_percent_of_the_mean_size": 118.9, "mean_absolute_difference_in_changes_between_members_as_percent_of_their_mean_size": 57.1}}}, {"quantity": "the reaction energy, in eV", "methods_and_checks": [{"for": ["Si(100)-(2×1), with one H on each dimer atom"], "about": "Plane-wave PAW DFT on slabs in the DFT code, with no zero-point terms. A learned potential proposed the structures, r²SCAN+rVV10 converged them, and any other method is a single point on those. This sort of step hasn't been checked against measurements. Where 17 of our saddles' energies from the gas were set against experiments, mostly for small molecules on silicon and metals, r²SCAN+rVV10 was off by 0.38 eV on average (70% of their mean size), and too low in 16. On the same structures the error was 0.30 eV (55%) in rev-vdW-DF2, 0.28 eV (51%) in RPBE. RPBE has no dispersion term, so can put a state that dispersion binds, as it does a large adsorbed molecule, far too high. The methods' agreement is therefore also counted without it. A value “on a cluster” is a hybrid's on the slab, corrected to the named method on a cluster that is cut from it, and so isn't independent of that hybrid's."}, {"for": ["hydroxylated monoclinic HfO₂(-111), with 2.3 terminal OH and 2.3 bridging OH per nm²", "hydroxylated α-Al₂O₃(0001), with 15.3 bridging OH per nm²"], "about": "Plane-wave PAW DFT on slabs in the DFT code, with no zero-point terms. A learned potential proposed the structures, r²SCAN+rVV10 converged them, and any other method is a single point on those. This sort of step missed our check against measurements. Against 4 measured apparent activation energies, of silanes with silica's OH and of water with Al–CH₃, with zero-point terms added, r²SCAN+rVV10 was off by 0.27 eV on average (31% of their mean size), and too low in 2. On the same structures the error was 0.26 eV (30%) in HSE06-D3(BJ), 0.28 eV (33%) in rev-vdW-DF2, 0.48 eV (56%) in RPBE. Of 5 differences over 0.3 eV between those cases, r²SCAN+rVV10 had the right sign in 3, and was off by 0.45 eV (55%) on average. One reference was measured in supercritical CO₂, and one is our slope through two measured rates. No barrier of a metal precursor, or on a nitride, was checked. As a rough test of energies, one molecule's ligand exchanges in r²SCAN+rVV10 released this share of a whole cycle's measured heat, which includes the film's condensation: 72% for Al₂O₃. RPBE has no dispersion term, so can put a state that dispersion binds, as it does a large adsorbed molecule, far too high. The methods' agreement is therefore also counted without it."}, {"for": ["α-cristobalite SiO₂(101) with 4.9 single silanols per nm²"], "about": "Plane-wave PAW DFT on slabs in the DFT code, with no zero-point terms. A learned potential proposed the structures, r²SCAN+rVV10 converged them, and any other method is a single point on those. This sort of step missed our check against measurements. Against 4 measured apparent activation energies, of silanes with silica's OH and of water with Al–CH₃, with zero-point terms added, r²SCAN+rVV10 was off by 0.27 eV on average (31% of their mean size), and too low in 2. On the same structures the error was 0.26 eV (30%) in HSE06-D3(BJ), 0.28 eV (33%) in rev-vdW-DF2, 0.48 eV (56%) in RPBE. Of 5 differences over 0.3 eV between those cases, r²SCAN+rVV10 had the right sign in 3, and was off by 0.45 eV (55%) on average. One reference was measured in supercritical CO₂, and one is our slope through two measured rates. No barrier of a metal precursor, or on a nitride, was checked. As a rough test of energies, one molecule's ligand exchanges in r²SCAN+rVV10 released this share of a whole cycle's measured heat, which includes the film's condensation: 72% for Al₂O₃. RPBE has no dispersion term, so can put a state that dispersion binds, as it does a large adsorbed molecule, far too high. The methods' agreement is therefore also counted without it. A value “on a cluster” is a hybrid's on the slab, corrected to the named method on a cluster that is cut from it, and so isn't independent of that hybrid's."}], "members": [{"member": "Si(100)-(2×1), with one H on each dimer atom", "note": "Its own record lists a doubt. ", "r²SCAN+rVV10": -0.04, "HSE06-D3(BJ)": -0.39, "rev-vdW-DF2": -0.08, "RPBE": 0.64}, {"member": "hydroxylated monoclinic HfO₂(-111), with 2.3 terminal OH and 2.3 bridging OH per nm²", "note": "Its own record lists a doubt. In RPBE another of its products lies lower. A deeper minimum, in which a bond had already parted, isn't counted.", "r²SCAN+rVV10": -1.74, "HSE06-D3(BJ)": -1.99, "rev-vdW-DF2": -1.37, "RPBE": -0.08}, {"member": "hydroxylated α-Al₂O₃(0001), with 15.3 bridging OH per nm²", "note": "Its own record lists a doubt. In RPBE another of its products lies lower. Its largest rise ends at a product far above its lowest. Its barrier is out of a deeper well, in which a bond has already changed.", "r²SCAN+rVV10": -0.87, "HSE06-D3(BJ)": -1.05, "rev-vdW-DF2": -0.74, "RPBE": 0.53}, {"member": "α-cristobalite SiO₂(101) with 4.9 single silanols per nm²", "r²SCAN+rVV10": -0.33, "HSE06-D3(BJ)": -0.47, "rev-vdW-DF2": -0.22, "RPBE": 0.29, "ωB97M-V": -0.44}], "agreement": {"margin": 0.03, "all methods but RPBE": {"on_each_member's_sign": {"agree": 4, "disagree": 0}, "on_each_pair's_order": {"agree": 6, "disagree": 0}}, "all methods": {"on_each_member's_sign": {"agree": 1, "disagree": 3}, "on_each_pair's_order": {"agree": 5, "disagree": 1}}, "HSE06-D3(BJ) against r²SCAN+rVV10": {"on_each_member's_sign": {"agree": 4, "disagree": 0}, "on_each_pair's_order": {"agree": 6, "disagree": 0}, "mean_difference": -0.23, "mean_absolute_difference_as_percent_of_the_mean_size": 30.9, "mean_absolute_difference_in_changes_between_members_as_percent_of_their_mean_size": 12.4}, "rev-vdW-DF2 against r²SCAN+rVV10": {"on_each_member's_sign": {"agree": 4, "disagree": 0}, "on_each_pair's_order": {"agree": 6, "disagree": 0}, "mean_difference": 0.142, "mean_absolute_difference_as_percent_of_the_mean_size": 21.8, "mean_absolute_difference_in_changes_between_members_as_percent_of_their_mean_size": 22.2}, "RPBE against r²SCAN+rVV10": {"on_each_member's_sign": {"agree": 1, "disagree": 3}, "on_each_pair's_order": {"agree": 5, "disagree": 1}, "mean_difference": 1.09, "mean_absolute_difference_as_percent_of_the_mean_size": 146.3, "mean_absolute_difference_in_changes_between_members_as_percent_of_their_mean_size": 68.1}}}]}